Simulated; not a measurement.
{"formula": "U4As3N4", "space_group": "Amm2", "property": "relaxed structure and formation energy", "method": {"name": "r²SCAN", "program": "dft", "known_error": "On compounds of Pa to Cm in our tests, with or without rVV10, it missed over 50 measured formation enthalpies by 0.07 to 0.08 eV per atom and 147 volumes by 2.2% on average. Its competing phases and elements may have used any of our builds. Put on one zero, their energies agreed within 0.13 meV per atom in nine of ten, but about one magnetic run in fifty ended in another state."}, "notes": ["A learned potential took the relaxation's first steps, and DFT finished it. No distortion of lower symmetry was looked for, except any that an order of spins or orbitals brings, so the crystal may be unstable against one.", "The values with spin–orbit coupling rest on a further run, with no atom moved and the spins started along c. All the others leave it out. With Pa to Cm we haven't tested the coupling's effect on the formation energy against measurement, and it can differ much between functionals and between programs.", "The hull is built from a list of measured and predicted phases of these elements, in the same method. Most of those were relaxed by a learned potential and then loosely by DFT, which in a few left the potential's cell as it was.", "In our tests the cohesive energies of Th to Cm missed by up to 1 eV per atom.", "The states at the Fermi level are averaged over about 0.1 eV.", "A label such as U1 counts that element's sites, in the structure's order.", "The formation energy is relative to α-U, black As (not its usual form) and N₂ molecules.", "A partly filled 5f shell has several states in r²SCAN, and a calculation can end in one that is up to 0.1 eV per atom above the lowest, with another gap and another ranking of the magnetic orders. In our tests, r²SCAN's volumes for metals with moments on uranium ran from 4% too small to 7% too large. In our tests against measurement, r²SCAN bound U₂N₃ too strongly, by 0.12 to 0.15 eV per atom, though it had UN's formation energy right.", "The moments on uranium are the spins alone, without the orbital moment, which opposes the spin and is usually as large or larger. The real moments on uranium, and their order, may be quite different, and in many such metals they vanish.", "Uranium has no stable isotope, so this crystal is radioactive.", "DFT can miss strong correlation in the 5f bands of uranium, so the real states at the Fermi level may be quite different.", "r²SCAN can give a metal moments that are too large, or that the real one lacks, and can choose the wrong order."], "caution": "Some of these results are doubtful; see the notes after them.", "values": {"formation_energy_eV_per_atom": -1.45, "energy_above_hull_meV_per_atom": 0, "cohesive_energy_eV_per_atom": 5.96, "band_gap_eV": 0.0, "states_at_fermi_level_per_eV_per_atom": 0.51, "unenhanced_sommerfeld_coefficient_mJ_per_K2_per_mol_of_atoms": 1.21, "density_g_per_cm3": 10.63, "volume_Å3_per_atom": 17.5, "magnetic_order": "ferromagnetic", "kind_of_order_is_decided_in_this_method": true, "net_moment_μB_per_formula_unit": 5.75, "formation_energy_with_spin_orbit_eV_per_atom": -1.5, "band_gap_with_spin_orbit_eV": 0.0, "states_at_fermi_level_with_spin_orbit_per_eV_per_atom": 0.7, "dimensions_of_bonding": 3, "is_polar": true, "nearest_neighbours_Å": {"U–N": 2.25, "As–As": 2.65}, "neighbours": {"U1": "4 N (2 at 2.25 and 2 at 2.30 Å) and 2 As at 3.00 Å [4 more As at 3.68 Å]", "U2 and U3": "4 N at 2.25 to 2.31 Å and 4 As at 3.00 to 3.17 Å", "As1": "2 As at 2.65 Å (156° apart) and 6 U (2 at 3.00 and 4 at 3.17 Å)", "As2": "2 As at 2.65 and 2.72 Å (168° apart) and 4 U (2 at 3.00 and 2 at 3.02 Å)", "N1 and N3": "4 U at 2.25 to 2.30 Å", "N2": "4 U (2 at 2.27 and 2 at 2.31 Å)"}, "shortest_distances_of_other_pairs_Å": {"U–U": 3.59}, "lowest_mixture_of_other_formulas": [{"formula": "U2AsN2", "space_group": "P-3m1", "share_of_atoms": 0.909, "formation_energy_eV_per_atom": -1.57, "structure_is_from": "the Materials Project"}, {"formula": "As", "share_of_atoms": 0.091}], "energy_above_that_mixture_meV_per_atom": -23}, "structure": {"cell": {"a": 7.905, "b": 3.88, "c": 12.553}, "sites": [["U", "2a", 0, 0, 0], ["U", "2b", 0.5, 0, 0.0112], ["U", "4c", 0.24, 0, 0.6875], ["As", "2a", 0, 0, 0.3177], ["As", "4c", 0.328, 0, 0.3616], ["N", "2a", 0, 0, 0.5905], ["N", "2b", 0.5, 0, 0.6109], ["N", "4c", 0.2483, 0, 0.0952]], "relaxed_in": "r²SCAN", "before_relaxation": {"source": "a guess, made by putting other elements into another crystal's structure, and relaxing or resizing it with learned potentials", "space_group": "Amm2", "cell": {"a": 7.922, "b": 3.871, "c": 12.526}, "sites": [["U", "2a", 0, 0, 0], ["U", "2b", 0.5, 0, 0.0148], ["U", "4c", 0.2389, 0, 0.69], ["As", "2a", 0, 0, 0.3182], ["As", "4c", 0.3281, 0, 0.3651], ["N", "2a", 0, 0, 0.5897], ["N", "2b", 0.5, 0, 0.6156], ["N", "4c", 0.2476, 0, 0.0969]]}}, "notes_on_the_results": {"notes": ["Through its 2 As and 4 N, U1 shares edges with 8 U, and corners with 6 U (U–N/As–U 121 to 142°). Through its 4 As and 4 N, U2 shares faces with 2 U, edges with 6 U, and corners with 6 U. Through its 4 As and 4 N, U3 shares faces with 3 U, edges with 6 U, and corners with 7 U.", "Another structure of this formula, one from our own calculations in space group C2/m, lies 4 meV per atom below the crystal, which counts as a tie, and has nearly the same volume.", "The relaxed crystal is itself among the listed phases, one built by analogy with a form of Pa₄As₃N₄.", "Spin–orbit coupling's change in the states at the Fermi level is so large that it may come from a sharp peak in the density of states, and is then unreliable."]}, "run_times": {"relaxation_and_ground_state": ["The learned potential PET-OMat, first guess at the structure, which DFT may not use (11 atoms): 6 s on 4 vCPUs (AMD EPYC).", "r²SCAN single point, 7 runs (11 atoms): from 25 s (48 k-points, spin-polarised) to 72 s (192 k-points, spin-polarised, light settings) on 4 vCPUs (Intel Xeon), summing to 6.4 min.", "r²SCAN single point, 13 runs (spin-polarised): from 11 s to 2.0 min (both of those: 22 atoms, 96 k-points, light settings) on 16 vCPUs, summing to 11 min.", "r²SCAN relaxation, 6 runs (spin-polarised): from 3.2 min (11 atoms, 540 k-points, 6 steps) to 1.9 h (44 atoms, 56 k-points, 9 steps) on 16 vCPUs, summing to 4.8 h.", "r²SCAN single point with band energies (11 atoms, 640 k-points, bands at 217 k-points, spin-polarised): 89 s on 16 vCPUs (Intel Xeon).", "r²SCAN single point with density of states (11 atoms, 96 k-points, 768-point k-mesh for the density of states, spin-polarised): 52 s on 16 vCPUs (Intel Xeon).", "r²SCAN+SOC single point with density of states (11 atoms, 96 k-points, 768-point k-mesh for the density of states): 87 s on 16 vCPUs (Intel Xeon).", "Together these used 81 vCPU-hours."]}}